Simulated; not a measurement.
{"formula": "BaSrAu4", "space_group": "Immm", "property": "Mössbauer parameters", "of": {"nucleus": "197Au"}, "method": {"name": "r²SCAN", "program": "dft", "known_error": "Those of linear gold(I) were 11 to 38% too small, and those of square-planar gold(III) up to 1.9 mm/s off, most of all where the measured one is near zero."}, "notes": ["Spin–orbit coupling is left out, which can move the gradients at and beside Au. In our tests it moved some heavy elements' by next to nothing, and Bi's in Bi₂Se₃ by over half.", "The line was fitted to shifts from −1.47 to +2.45 mm/s, so one outside that range may be further off."], "values": {"sites": {"Au": {"isomer_shift_mm_per_s": null, "quadrupole_splitting_mm_per_s": 2.84, "Vzz_1e21_V_per_m2": 26.8, "asymmetry": 0.07, "Vzz_axis": "at 83° to its shortest bond (to Au)"}}}, "structure": {"cell": {"a": 4.762, "b": 8.125, "c": 8.353}, "sites": [["Ba", "2a", 0, 0, 0], ["Sr", "2d", 0.5, 0, 0.5], ["Au", "8l", 0, 0.24, 0.3344]], "relaxed_in": "r²SCAN", "starting_structure": "a calculated one from the Alexandria database"}, "ground_state": {"method": "r²SCAN", "program": "dft", "energy_above_hull_meV_per_atom": 8, "magnetic_order": "none"}, "notes_on_the_results": {"notes": ["The parameters are for atoms at rest. Velocities are for the γ ray of 77.3 keV. The splitting has the sign of eQVzz, for the ground level's tabulated quadrupole moment Q of +547 mb (Stone, IAEA, INDC(NDS)-0833, 2021).", "At Au the isomer shift comes out as +5.12 mm/s.", "By Löwdin's projections in the DFT code, Au's d orbitals hold 9.75 electrons, and dxy + dx²−y² − (dxz + dyz)/2 − dz² is −0.01, with z along the axis of Vzz. These counts move charge from anions to cations, so they compare only between sites with like neighbours, and to about 0.03 electron. A positive imbalance makes Vzz more positive, but uneven p orbitals, which aren't counted, often outweigh it.", "The isomer shift is against a source in Pt, from the density at the nucleus by a straight line that is fitted to the measured shifts of 12 sites. It misses those by nearly a fifth of their range, so the shift isn't given as a value.", "The remaining notes are on the crystal's structure and ground state.", "Another structure of this formula, one built by analogy with a form of BaCaAu₄, in space group P6/mmm, lies 6 meV per atom below the crystal."]}, "run_times": {"this_property": ["r²SCAN single point with electric field gradients (6 atoms, 2,560 k-points): 1.8 min on 4 vCPUs (Intel Xeon).", "r²SCAN single point with electric field gradients on a coarser k-mesh as a check (6 atoms, 1,215 k-points): 45 s on 4 vCPUs (Intel Xeon).", "r²SCAN single point (6 atoms, 540 k-points): 24 s on 4 vCPUs (AMD EPYC).", "Together these used 12 vCPU-minutes."]}}